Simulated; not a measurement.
{"what": "Modifying a surface, as before an etch: added I, on a rearranged form of bare C54-TiSi₂(001)", "coverage": "6 I atoms in the cell, which is 3.8 per nm², or 3/4 for each (1×1) cell of the unreconstructed face", "series": "The coverage changes, through 1, 6, 8, 12 and 18 in the cell.", "method": "Plane-wave PAW DFT in our DFT code, with a smooth cutoff centred on 570 eV, a Γ-centred 3×3 mesh, a dipole correction, and Gaussian smearing of 0.2 eV, extrapolated to zero. Slabs and gases were relaxed in r²SCAN+rVV10. RPBE and rev-vdW-DF2 are single points on the r²SCAN+rVV10 structures and lattice, and of those only rev-vdW-DF2 has dispersion. The cell keeps the untreated lattice, so a modified layer can be strained. Energies have no zero-point, thermal or spin–orbit terms, and none is a barrier. Each slab's energy had a search for lower electronic states, spin-polarised ones included. Each gas is the lowest of a few shapes, in each functional's own lowest spin, which needn't be the measured ground state.", "starting_surface": "Ti₃₂Si₆₄, over 156.7 Å². The slab was cut from the bulk crystal, with 4 atomic layers. The lowest 2 are held at the bulk's places. This four-layer slab takes a slight (2×1) distortion, which is calculated and not a measured one. All that, and any count in its name, describes the surface as it was first made. A further search with nothing added, on learned potentials and then in DFT, found a rearranged form, which is the start here. Its energy against the first, in eV a cell, is -1.05 in r²SCAN+rVV10, -0.67 in RPBE and -0.69 in rev-vdW-DF2. Back bonds broken: 12 Si–Ti and 5 Si–Si. New ones: 1 Ti–Ti, 6 Si–Si and 7 Si–Ti. Atoms other than H, N, O, S and halogens that lie over 1.2 Å from the first places that they best match: 5 Si (up to 3.8 Å; 1 lifted, by up to 1.5) and 2 Ti (up to 3.9 Å). Its top, from which heights count, lies 1.5 Å above the first form's. A real surface needn't have this form.", "search": "Basin hopping with short anneals, on the learned potentials PET-MAD-XS and PET-MAD-S (1.6), which have no spin, tried 5,394 structures, with the added atoms on the surface, in its bonds and beneath it. From the lowest, 400 more were tried on another learned potential. The lowest from a search that began on the surface as it was first made was a start and a candidate too. The lowest structures with other added elements were also tried here, first on a learned potential. The surface's own atoms could move, but none was added or lost. A structure didn't count if a molecule had come off, if two like added atoms had bonded, if one lay among the held atoms, or if it stood over 6 Å above the starting top. DFT calculated 22 of them and relaxed 16, with PET-MAD-S choosing the optimiser's steps. DFT ranked them without spin, apart from the few that had a search for lower states, and then tried 15 of the others again with spin. The lowest in this cell needn't be the real surface's form, nor one that it can reach.", "known_errors": "This surface's values haven't been checked against measurements. On elemental metals, r²SCAN+rVV10 overbound 14 measured adatoms by a mean 12% of their bonds (0.41 eV), and RPBE erred by 5%. Against nine measured enthalpies of reactions among main-group gases, the bare electronic energies were off by a mean 2% (0.16 eV) in r²SCAN+rVV10, 8% in RPBE, 5% in rev-vdW-DF2 and 2% in HSE06. Against four of tungsten's fluorides, which also lack spin–orbit coupling, r²SCAN+rVV10 overbound by a mean 7% (0.9 eV). Removal energies haven't been checked against measurements, and aren't etch rates. They can jump by several eV between coverages, with how well the hole heals. Of about 1,600 whose remaining atoms another calculation also reached, a fifth were over 10% lower with the rest in its lowest known form. RPBE's removal energies can be far below the others'. In one test each on Si, TiN and HfO₂, relaxing the slabs in RPBE at its own volume raised them by 1, 5 and 19% (up to 0.65 eV), which closed under a fifth of that difference. A second search, twice as hard and from another seed, ended over 0.05 eV a cell above or below the first in 3 of 78 plain overlayers, and in 33 of 76 rebuilt layers. Those 33 differed by a median 3% of the mean reaction energy (0.04 eV), and four by over 10%. On the same structures and one k-point, VASP differed from our DFT code by a mean 0.7% in both 173 reaction energies (0.01 eV) and 100 removal energies (0.03 eV). Lower structures can still have been missed. A rebuilt layer's shift of levels depends on the structure that its search ended in, which all the methods share. In 76 such layers a second search moved it by a mean 22% (0.24 eV) in r²SCAN+rVV10, and by up to 2 eV, with a change of sign. It moved 78 plain overlayers' shifts by a mean 4%, and seven of those by 0.05 to 0.5 eV.", "doubts": ["Some of these results are doubtful; see the notes after them."], "lowest_structure_in_r²SCAN+rVV10": "Back bonds broken in the cell: 15. Added atoms that lie beneath a neighbour: 0. Atoms other than H, N, O, S and halogens that lie over 1.2 Å from the starting places that they best match: 5 Si (up to 4.1 Å) and 2 Ti (up to 1.8 Å). New bonds among the surface's own atoms: 8 Si–Ti and 8 Si–Si. These changes count from the rearranged start. Of the back bonds of the surface as it was first made it breaks fewer (13), so some may only undo that rearrangement.", "reaction_energies_eV (negative is downhill)": [{"reaction": "1/2 I₂(g) → I(surface)", "mean_from_the_starting_surface": {"r²SCAN+rVV10": -2.05, "RPBE": -1.47, "rev-vdW-DF2": -1.98}, "methods_on_its_sign": "they agree", "mean_from_1_to_6_in_the_cell": {"r²SCAN+rVV10": -2.04, "RPBE": -1.49, "rev-vdW-DF2": -1.99}}, {"reaction": "I(g) → I(surface)", "mean_from_the_starting_surface": {"r²SCAN+rVV10": -3.09, "RPBE": -2.47, "rev-vdW-DF2": -3.1}, "methods_on_its_sign": "they agree"}, {"reaction": "HI(g) → I(surface) + 1/2 H₂(g)", "mean_from_the_starting_surface": {"r²SCAN+rVV10": -2.0, "RPBE": -1.43, "rev-vdW-DF2": -1.97}, "methods_on_its_sign": "they agree"}], "taking_off_an_atom": {"about": "The energy to take one atom of the surface into the gas, alone or with ligands from within 5 Å. PET-MAD-S ranked up to 12 unlike atoms that have enough within that reach, mostly with only their own and the nearest others, and DFT relaxed what the easiest of those left behind. That had no further search, so each value is an upper bound on its reaction's energy in this cell. A lone atom was taken from a modified site. Bonds and moves are net changes, since a like atom can drop into the hole. Only these products were tried.", "from_this_surface": [{"leaves_as": "TiI(g)", "its_unpaired_electrons_in_r²SCAN+rVV10": 3, "energy_eV": {"r²SCAN+rVV10": 6.01, "RPBE": 5.2, "rev-vdW-DF2": 6.31}, "methods_on_the_sign": "they agree", "bonds_cut": {"Si–Ti": 8}, "its_ligands": "It had 1 of its 1 ligand already.", "atoms_tried": 7, "largest_move_of_the_rest_Å": 0.2, "doubts": ["Some of these results are doubtful; see the notes after them."], "notes_on_the_results": {"doubts": ["It's magnetic in r²SCAN+rVV10 (1.5 μB over all atoms) but hardly or not at all in RPBE, so that may be r²SCAN's known excess of magnetism."]}}], "from_the_starting_surface": [{"leaves_as": "Ti(g)", "its_unpaired_electrons_in_r²SCAN+rVV10": 4, "energy_eV": {"r²SCAN+rVV10": 6.74, "RPBE": 6.46, "rev-vdW-DF2": 7.1}, "methods_on_the_sign": "they agree", "bonds_cut": {"Ti–Ti": 1, "Si–Ti": 6}, "atoms_tried": 8, "largest_move_of_the_rest_Å": 0.59}]}, "the_modified_layer": {"about": "All in r²SCAN+rVV10, as means over each group. For the surface's own atoms, two numbers are the values before and after the modification. Bonds are judged by distance. A back bond joins two of the starting surface's atoms, other than H and terminal groups, and counts as broken once it's 25% longer or another atom has gone into it. ICOHP (more negative for a stronger covalent bond, and not a bond energy) and the bond order ICOBI come from our DFT code's own, still provisional projection, and compare only between bonds of the same elements. Bader's charges are left out where their basins are in doubt. Löwdin's depend on the projection, and show only trends.", "added_atoms": [{"atoms": "3 I, bonded to 1 Ti", "height_over_those_Å": 2.61, "Bader_charge_e": -0.48, "Löwdin_charge_e": -0.2, "I–Ti": {"length_Å": 2.634, "ICOHP_eV": -3.45, "ICOBI": 0.83}}, {"atoms": "3 I, bonded to 2 Ti", "height_over_those_Å": 2.08, "Bader_charge_e": -0.53, "Löwdin_charge_e": -0.15, "I–Ti": {"length_Å": 2.792, "range_Å": [2.74, 2.9], "ICOHP_eV": -2.38, "ICOBI": 0.52}}], "lowest_and_highest_added_atom_over_the_starting_top_Å": [1.18, 1.31], "mean_distance_to_the_nearest_like_added_atom_Å": {"I": 4.3}, "the_surface's_atoms": [{"atoms": "6 Ti, bonded to 1 I of the added atoms", "rise_Å": 0.13, "Bader_charge_e": [1.26, 1.32], "change_of_Löwdin_charge_e": -0.06, "back_bonds_an_atom": {"before": 6.5, "kept": 5.8, "broken": 0.7, "new": {"Si": 1.7}}, "kept_back_bonds": {"to": "Si, Ti", "length_Å": [2.637, 2.687], "ICOHP_eV": [-1.92, -1.7], "ICOBI": [0.416, 0.347]}}, {"atoms": "1 Ti, bonded to 3 I of the added atoms", "rise_Å": 1.41, "Bader_charge_e": [1.2, 1.35], "change_of_Löwdin_charge_e": 0.04, "size_of_the_Hirshfeld_moment_μB": [0, 0.75], "back_bonds_an_atom": {"before": 7.0, "kept": 2.0, "broken": 5.0, "new": {"Si": 1.0}}, "kept_back_bonds": {"to": "Si", "length_Å": [2.594, 2.556], "ICOHP_eV": [-2.21, -2.24], "ICOBI": [0.462, 0.46]}}], "broken_back_bonds_in_the_cell": 15, "the_cell's_net_and_summed_absolute_moments_μB": {"after": [1.37, 1.4]}}, "levels_eV": {"work_function_before_and_after": {"r²SCAN+rVV10": [4.5, 5.05], "RPBE": [4.3, 4.82], "rev-vdW-DF2": [4.58, 5.07]}, "its_change": {"r²SCAN+rVV10": 0.55, "RPBE": 0.52, "rev-vdW-DF2": 0.48}}, "other_structures": {"others_that_r²SCAN+rVV10_relaxed_to_within_0.01_to_0.2_eV_a_cell": 7, "some_with_other_sites_or_bonds (which needn't be the next lowest)": [{"r²SCAN+rVV10_energy_above_this_one_eV_a_cell": 1.51, "added_atoms": "3 I bonded to 1 Ti; 2 I bonded to 1 Si and 1 Ti; 1 I bonded to 2 Ti. Broken bonds of the surface's own: 0."}]}, "structure": {"about": "Relaxed in r²SCAN+rVV10, in Cartesian Å, and without its 48 deepest atoms.", "cell": [[12.547, 0.0, 0.0], [-1.763, 12.492, 0.0], [0.0, 0.0, 26.0]], "added": ["I 2.48 11.77 11.29", "I 8.26 0.67 11.26", "I 8.86 5.50 11.20", "I 10.30 10.02 11.18", "I 5.16 3.42 11.18", "I 5.86 8.67 11.15"], "others": ["Ti 5.88 0.99 9.78", "Ti 9.46 5.58 8.65", "Si -0.50 5.25 8.61", "Ti 2.16 11.64 8.56", "Ti 8.57 0.66 8.54", "Ti 10.35 10.14 8.54", "Ti 5.84 8.62 8.52", "Ti 4.90 3.96 8.50", "Si 11.27 7.56 8.46", "Si -0.47 12.40 8.45", "Si 4.92 11.17 8.42", "Ti 1.41 7.02 8.38", "Si 6.70 6.14 8.36", "Si 4.14 6.43 8.35", "Si 11.22 0.04 8.35", "Si 3.10 9.23 8.35", "Si 2.21 4.58 8.34", "Si 8.60 8.01 8.34", "Si 7.57 10.69 8.34", "Si 0.48 9.43 8.33", "Si 9.47 3.04 8.30", "Si 3.98 1.62 8.19", "Si 0.48 2.35 8.09", "Si 6.95 2.55 8.06", "Ti 7.19 4.63 6.38", "Ti 10.78 1.59 6.36", "Ti 6.25 0.09 6.35", "Ti 2.71 3.10 6.34", "Si 10.81 8.81 6.32", "Ti 0.02 10.92 6.31", "Si 5.35 9.94 6.30", "Si 8.96 6.76 6.30", "Si 9.91 4.22 6.29", "Si 2.74 10.42 6.28", "Ti 3.60 7.83 6.28", "Si 7.23 11.93 6.28", "Si 4.48 5.24 6.27", "Si 6.33 7.29 6.27", "Si 9.89 11.41 6.27", "Ti -0.88 6.25 6.26", "Si -0.16 3.77 6.26", "Si 1.81 5.71 6.25", "Ti 8.09 9.35 6.25", "Si 0.90 8.32 6.25", "Si 3.53 0.43 6.24", "Si 1.01 0.95 6.22", "Si 5.33 2.67 6.21", "Si 8.21 1.95 6.19"]}, "notes_on_the_results": {"doubts": ["It's magnetic in r²SCAN+rVV10 (1.4 μB over all atoms) but hardly or not at all in RPBE, so that may be r²SCAN's known excess of magnetism."]}, "run_times": ["r²SCAN+rVV10 relaxation of the starting surface in our DFT code, with other functionals' single points, 2 runs (96 atoms): 1,681 to 2,673 s each on 16 vCPUs (AMD EPYC, Intel Xeon).", "r²SCAN+rVV10 relaxations of a gas in our DFT code, with other functionals' single points, 6 runs (1 to 2 atoms): 29 to 2,427 s each on 8 vCPUs (AMD EPYC).", "r²SCAN+rVV10 relaxations with the treatment undone, in our DFT code (96 atoms): 154 s on 32 vCPUs (AMD EPYC 9755).", "r²SCAN+rVV10 relaxations of the surfaces that products leave behind, in our DFT code, with other functionals' single points, 2 runs (95 to 100 atoms): 2,530 to 4,772 s each on 32 vCPUs (AMD EPYC, Intel Xeon).", "basin hopping on the learned potentials PET-MAD-XS and PET-MAD-S (1.6), 3 runs (102 atoms): 1,080 to 1,481 s each on 16 vCPUs (AMD EPYC, Intel Xeon).", "random changes to structures, with no calculation, 2 runs: 5 to 6 s each on 4 vCPUs (AMD EPYC, Intel Xeon).", "relaxations with a learned potential, and not DFT, 3 runs (102 atoms): 3 to 25 s each on one shared H100.", "r²SCAN+rVV10 relaxations of a coverage's candidates in our DFT code, with other functionals' single points, 2 runs (102 atoms): 8,426 to 11,718 s each on 32 vCPUs (AMD EPYC, Intel Xeon).", "a look for atoms to remove, on the learned potential PET-MAD-S (1.6): 42 s on 32 vCPUs (AMD EPYC 9755)."]}